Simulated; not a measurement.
{"formula": "Gd(OH)2Cl", "space_group": "P2_1/m", "property": "magnetic ground state among collinear orders", "method": {"name": "r²SCAN", "program": "dft", "known_error": "On compounds whose moments are Gd's in our tests, it told rightly whether a magnet has a net moment or is an antiferromagnet in 74 of 88, and gave a net moment to 14 of the 68 antiferromagnets. Its competing phases and elements may have used one too. Put on one zero, their energies agreed within 0.13 meV per atom in nine of ten, but about one magnetic run in fifty ended in another state."}, "notes": ["The moments are spins alone, and a site's is that within a sphere whose radius is about 0.4 of its atom's shortest bond.", "The gap in r²SCAN is typically 20 to 30% too narrow, by our tests."], "caution": "Some of these results are doubtful; see the notes after them.", "structure": {"cell": {"a": 6.163, "b": 3.747, "c": 6.72, "beta": 110.95}, "sites": [["Gd", "2e", 0.1983, 0.25, 0.3741], ["O", "2e", 0.0652, 0.25, 0.6629], ["O", "2e", 0.6016, 0.25, 0.4158], ["H", "2e", 0.181, 0.25, 0.805], ["H", "2e", 0.6164, 0.25, 0.2775], ["Cl", "2e", 0.7435, 0.25, 0.9369]], "relaxed_in": "r²SCAN", "starting_structure": "a measured one from the Crystallography Open Database"}, "values": {"magnetic_order": "antiferromagnetic", "kind_of_order_is_decided_in_this_method": true, "net_moment_μB_per_formula_unit": 0.0, "site_moments_μB": {"Gd": [6.89, -6.89]}, "list_of_orders": [{"order": "the ground state's order (spins opposed in all of the Gd–Gd pairs at 3.75 Å, half at 3.91 Å, none at 6.16 Å and all at 6.72 Å)", "energy_meV_per_magnetic_atom": -0.6}, {"order": "spins opposed in all of the Gd–Gd pairs at 3.75 Å, half at 3.91 Å, none at 6.16 Å and none at 6.72 Å", "energy_meV_per_magnetic_atom": -0.6}, {"order": "spins opposed in all of the Gd–Gd pairs at 3.75 Å, half at 3.91 Å, all at 6.16 Å and all at 6.72 Å", "energy_meV_per_magnetic_atom": -0.6}, {"order": "spins opposed in all of the Gd–Gd pairs at 3.75 Å, half at 3.91 Å, all at 6.16 Å and none at 6.72 Å", "energy_meV_per_magnetic_atom": -0.6}, {"order": "parallel spins", "energy_meV_per_magnetic_atom": 0}]}, "ground_state": {"method": "r²SCAN", "program": "dft", "energy_above_hull_meV_per_atom": 0}, "notes_on_the_results": {"notes": ["By their coarse meshes of k-points, the list's energies can be several meV off.", "The lowest orders that were compared lie within 1 meV per magnetic atom of each other, so in this method the crystal would order only below about 10 K, if at all, unless other pairs of spins couple more strongly.", "Spins are opposed in all of the Gd–Gd pairs at 3.75 Å and in half at 3.91 Å.", "This is the lowest state found from 12 collinear starts. The list's distances and energies, per Gd, are from rougher runs with fewer k-points, on the structure relaxed from parallel spins. With the full k-points, and relaxed only where that promised a gain, this state lies 0.6 meV per Gd below parallel spins. Relaxing this order promised next to no gain, so its structure is the one to which the parallel start relaxed. The list leaves out further states, from −0.2 up."]}}